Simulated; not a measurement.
{"formula": "Cs2Sb", "space_group": "Pnma", "property": "relaxed structure and ground state", "method": {"name": "r²SCANh", "program": "dft", "in_general": "The crystal is relaxed with density functional theory in a plane-wave PAW code, using r²SCANh, a hybrid of r²SCAN with a tenth of exact exchange, with spin. DFT starts from a learned potential's guess (PET-MAD or PET-OMat) where that lies near the starting structure, and from the starting structure too where the guess goes far. A few collinear magnetic orders are tried wherever a moment survives, and the relaxation keeps the starting symmetry unless such an order lowers it. All this is at 0 K, for perfectly ordered crystals, without zero-point energy, spin–orbit coupling, a Hubbard U or long-range dispersion forces. Here r²SCAN relaxes each crystal first and searches its magnetic orders. r²SCANh then relaxes it again on a coarser k-mesh, and its energy is corrected to the usual mesh by the change that r²SCAN shows between the two. That leaves an error of about 2 meV per atom in an insulator, and up to 20 in a metal. Where both functionals give a crystal no moments and a gap of over 0.15 eV, and r²SCAN shows that the coarser mesh displaces its structure, that is corrected in the same way."}, "values": {"volume_Å3_per_atom": 49.36, "density_g_per_cm3": 4.35, "formation_energy_eV_per_atom": -0.597, "band_gap_eV": 0.92, "least_direct_gap_eV": 0.97, "magnetic_order": "none"}, "structure": {"cell": {"a": 16.383, "b": 6.449, "c": 11.213}, "sites": [["Cs", "4c", 0.0139, 0.25, 0.1616], ["Cs", "4c", 0.211, 0.25, 0.8984], ["Cs", "4c", 0.2595, 0.25, 0.2319], ["Cs", "4c", 0.4433, 0.25, 0.909], ["Sb", "4c", 0.166, 0.25, 0.5552], ["Sb", "4c", 0.343, 0.25, 0.5832]], "relaxed_in": "r²SCANh", "starting_structure": "a measured one from the Crystallography Open Database", "before_relaxation": {"space_group": "Pnma", "cell": {"a": 15.985, "b": 6.319, "c": 10.995}, "sites": [["Cs", "4c", 0.0065, 0.25, 0.1743], ["Cs", "4c", 0.2044, 0.25, 0.9059], ["Cs", "4c", 0.2561, 0.25, 0.2398], ["Cs", "4c", 0.4393, 0.25, 0.9136], ["Sb", "4c", 0.1618, 0.25, 0.5629], ["Sb", "4c", 0.3436, 0.25, 0.5916]]}}, "measured": ["Measured at an unlisted temperature: a = 15.985 Å, b = 6.319 Å and c = 10.995 Å (Hirschle and Röhr, Zeitschrift für anorganische und allgemeine Chemie 626, 1992, 2000; COD 1526333). The relaxed volume is 6.7% larger. In the measured cell, the relaxed fractional coordinates put every atom within 0.19 Å of its measured place."], "notes_on_the_results": {"notes": ["Relaxed Cs₂Sb: space group Pnma, 24 atoms in the primitive cell, 49.36 Å³ per atom, 4.35 g/cm³", "Neighbours: Cs1 has 3 Sb (1 at 3.92 and 2 at 4.08 Å) and 10 Cs at 4.10 to 4.95 Å. Cs2 has 7 Cs (4 at 3.76 to 3.82, 1 at 4.37 and 2 at 4.94 Å) and 6 Sb at 3.92 to 4.19 Å. Cs3 has 6 Cs at 3.76 to 4.71 Å and 6 Sb at 3.94 to 4.17 Å. Cs4 has 4 Sb (1 at 3.67, 1 at 4.01 and 2 at 4.04 Å) and 9 Cs at 3.81 to 5.04 Å. Sb1 has 1 Sb at 2.92 Å and 9 Cs at 3.67 to 4.19 Å. Sb2 has 1 Sb at 2.92 Å and 10 Cs at 3.92 to 4.17 Å.", "DFT ends in this structure both from the starting structure and from a learned potential's guess. Those two relaxations were in r²SCAN, from whose result r²SCANh went on.", "Formation energy: −0.597 eV per atom, from bcc Cs (space group Im-3m) and rhombohedral Sb (space group R-3m).", "Magnetism: no moments.", "r²SCAN had relaxed the crystal to 49.53 Å³ per atom.", "Band gap (r²SCANh): 0.92 eV, indirect, from a point near k = (0.34, 0.26, 0) to Γ. At their nearest, the two edges' k-points lie 0.29 Å⁻¹ apart. The least direct gap is 0.97 eV, at Γ. On this structure r²SCAN's gap is 0.53 eV, and its least direct gap is 0.59 eV. Here k is in the reciprocal axes of the conventional cell."]}, "run_times": {"this_calculation": ["r²SCAN single point, 3 runs (24 atoms): from 16 s (8 k-points) to 45 s (8 k-points, spin-polarised) on 4 vCPUs (AMD EPYC), summing to 1.7 min.", "r²SCAN single point (24 atoms, 48 k-points): 24 s on 16 vCPUs (AMD EPYC).", "r²SCAN relaxation, 3 runs (24 atoms): from 18 s (36 k-points, 2 steps) to 59 s (12 k-points, 5 steps) on 16 vCPUs, summing to 2.1 min.", "r²SCANh relaxation (24 atoms, 8 k-points, 3 steps): 1.7 min on 32 vCPUs (AMD EPYC).", "r²SCAN single point with band energies, 3 runs (24 atoms, 24 k-points): from 16 s (bands at 20 k-points) to 37 s (bands at 55 k-points) on 16 vCPUs (AMD EPYC), summing to 84 s.", "r²SCANh single point (24 atoms, 4 k-points): 10 s on 32 vCPUs (AMD EPYC).", "r²SCANh single point with band energies (24 atoms, 4 k-points, bands at 2 k-points): 42 s on 32 vCPUs (AMD EPYC).", "Together these used 2.5 vCPU-hours."]}}